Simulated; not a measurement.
{"material": "HfO2 with Sc on 6.25% of the cation sites and W on 3.12% of the cation sites, stress-free", "series": ["Fluorite oxides with 2 Sc on cation sites and 1 W on cation sites, in a cell of 32 formula units, stress-free: the host changes", "HfO2 with 2 X on cation sites and 1 W on cation sites, in a cell of 32 formula units, stress-free: the element X changes", "HfO2 with 2n Sc on cation sites and n W on cation sites, in a cell of 32 formula units, stress-free: the number n changes"], "method": "Plane-wave PAW DFT in our DFT code, with static nuclei, in a neutral periodic cell of 32 formula units, Hf29Sc2WO64. Structures were searched with the learned potential PET-MAD, which also proposed the steps, and relaxed on r²SCAN+rVV10's forces at the k-point (¼, ¼, ¼). Values in r²SCAN, PBEsol and LDA are each relaxed again in that functional, on its own lattice, and HSE06's are single points on the r²SCAN+rVV10 structures. Energies, gaps and charges are taken on four k-points that include Γ, after a search for lower electronic states, which also tries spin in the main method, and in the others if the gap is narrow. A gap is between the last filled and the first empty level there, a defect's included. The smooth cutoff is centred at 570 eV, or 510 eV in HSE06. The cell's edges are free and its angles held. The polar phase's long axis is a, its polar and spacer layers alternate along b, and its polar axis is c. Space groups are those of the pure oxides. The starting state was tested for a plateau by relaxing its atoms further, towards 0.001 eV/Å, and then its cell if they moved, and any fall of over 0.5 meV per formula unit was kept. The reversed states and any minimum on a route weren't tested so. The cations are in one fixed quasi-random arrangement. Coordinations are Hoppe's effective ones, with their weighted bond lengths. The dopants' and vacancies' sites aren't searched again in the reversed state, so it can differ in energy. Uniform reversal is a climbing elastic band on which the rows of anions along c are held in step, as is the ions' net shift along a and b. The atoms are otherwise free. A barrier is its top over the starting state. That top wasn't tested for a second unstable direction, so a lower way may lie beside it. The polarisation is half the charge that a reversal moves along c, by Berry phases. Those phases, and the images' and the reversed state's energies, are at (¼, ¼, ¼). The steepest slope is the field along c at which the band's own path would run downhill throughout. Nothing is relaxed in a field, so it only estimates the intrinsic coercive field. Real films switch by nuclei and moving walls, at lower fields. The free path holds no atoms, and its barrier depends on the cell's size. It was searched with PET-MAD, on which its way between the saddles rests. The other methods have only the saddle that is highest in the main one.", "known_errors": ["The checks against measurements give mean differences, for r²SCAN+rVV10 unless another method is named. Our marks were set beforehand. A value's is in brackets, and changes between compositions or stresses have to be within 50% of their size, with 80% going the right way.", "The polarisation by the tetragonal route, against spontaneous ones inferred from Y-doped HfO2 films: 12% off on 3 values (mark 20%). This met our marks.", "That polarisation, against √3 times the remanent one of (111) HfO2 films with Ce, Y or Zr: 2.1 times as large on 5 values (mark 20%); the changes are 46% off; 2 of 2 go the right way. This missed our marks. A remanent value counts only the part of a film that is polar and switches.", "The steepest slope of a uniform reversal's energy against its polarisation, on the route where it's least, against the coercive fields along c of (111) HfO2 films with Ce, Y or Zr: 7.7 times as large on 5 values (mark 50%). This missed our marks. Films switch by nuclei and moving walls.", "Barriers have no measured values. Other dopants weren't checked, nor the effects of vacancies or strain.", "VASP's r²SCAN+rVV10 differs by 4% on 22 barriers (of 74 meV per formula unit on average).", "In undoped crystals, on 24 barriers (of 106 meV per formula unit on average), the differences from the RPA are 5% for r²SCAN+rVV10, 7% for r²SCAN, 5% for PBEsol, 9% for LDA and 12% for HSE06.", "The free path is searched twice, the second time harder, and the lower sound one is kept. ", "Our DFT code warns that the Berry phases' mesh is coarse, but 2×2×4 k-points changed 15 polarisations by 0.3% at most.", "Another quasi-random arrangement of the dopants changed 48 uniform barriers by 11% on average, and 37 meV per formula unit at most."], "starting_state": {"r²SCAN+rVV10": {"a_b_c_A": [5.228, 5.008, 5.039], "volume_per_cation_site_A3": 32.98, "by_element": {"Sc": {"coordination": 6.5, "bond_A": 2.149, "bader_charge_e": 2.13}, "Hf": {"coordination": 6.7, "bond_A": 2.129, "bader_charge_e": 2.73}, "W": {"coordination": 6.3, "bond_A": 1.968, "bader_charge_e": 3.14}, "O": {"bond_A": 2.12, "bader_charge_e": -1.35}}, "mean_anion_shifts_from_fluorite_A": {"tetragonal_along_a": 0.354, "polar_along_c": 0.283, "antipolar_along_c": 0.285}}, "gap_eV": {"r²SCAN+rVV10": 2.88, "HSE06": 3.94}}, "uniform_reversal": {"by the tetragonal structure": {"motion": "The threefold oxygens go back through their fluorite sites, and the same layers end polar.", "barrier_meV_per_formula_unit": {"r²SCAN+rVV10": 75.2, "r²SCAN": 76.7, "PBEsol": 70.6, "LDA": 69.8, "HSE06": 66.6}, "polarisation_uC_per_cm2": {"r²SCAN+rVV10": 53.9, "r²SCAN": 51.7, "PBEsol": 54.1, "LDA": 56.8}, "steepest_slope_as_a_field_there_and_back_MV_per_cm": {"r²SCAN+rVV10": [16.8, 17.4], "r²SCAN": [17.2, 16.3], "PBEsol": [16.6, 16.9], "LDA": [17.0, 17.6]}, "reversed_state's_energy_meV_per_formula_unit": {"r²SCAN+rVV10": -2.3, "r²SCAN": -2.0, "PBEsol": -1.9, "LDA": -2.2}, "r²SCAN+rVV10": {"tetragonal_minimum": "yes", "anions'_mean_travel_against_the_cations_A": 0.569, "effective_charge_of_an_anion_over_that_travel_e": -1.95, "images": {"charge_switched_uC_per_cm2": [0.0, 7.8, 15.5, 24.9, 37.7, 44.8, 55.1, 70.8, 78.1, 85.8, 93.2, 100.4, 107.8], "energy_meV_per_formula_unit": [0.0, 10.1, 34.4, 63.1, 75.2, 72.2, 68.5, 73.4, 70.1, 55.8, 31.0, 7.6, -2.3], "largest_force_left_eV_per_A": 0.07}}, "top": {"r²SCAN+rVV10": {"a_b_c_A": [5.205, 5.048, 5.05], "volume_per_cation_site_A3": 33.17, "by_element": {"Sc": {"coordination": 6.0, "bond_A": 2.133, "bader_charge_e": 2.14}, "Hf": {"coordination": 6.4, "bond_A": 2.125, "bader_charge_e": 2.74}, "W": {"coordination": 4.5, "bond_A": 1.851, "bader_charge_e": 3.11}, "O": {"coordination": 3.1, "bond_A": 2.11, "bader_charge_e": -1.35}}, "mean_anion_shifts_from_fluorite_A": {"tetragonal_along_a": 0.296, "polar_along_c": 0.078, "antipolar_along_c": 0.065}}, "gap_eV": {"r²SCAN+rVV10": 3.19, "HSE06": 4.25}}}, "with the layers changing roles": {"motion": "The spacer layers turn polar as the polar ones turn into spacers. Halfway is the Pbcn structure, or the tetragonal one where the antipolar shift vanishes.", "barrier_meV_per_formula_unit": {"r²SCAN+rVV10": 81.4, "r²SCAN": 54.7, "PBEsol": 79.3, "LDA": 123.1, "HSE06": 41.3}, "HSE06_along_the_band": {"about": "The r²SCAN+rVV10 top is image 8, where the start is 0. HSE06 was run on each inner image whose r²SCAN+rVV10 energy over the start is positive and exceeds 80% of HSE06's at that top, and its highest counts as its top. Its own path wasn't relaxed.", "energy_by_image_meV_per_formula_unit": {"2": 23.5, "3": 34.8, "4": 31.3, "5": 3.9, "6": -16.2, "7": 7.3, "8": 37.8, "9": 41.3, "10": 28.9}}, "another_way": "In r²SCAN+rVV10 this band keeps an antipolar shift halfway, as the Pbcn structure does. A second band to the same state, begun by the tetragonal structure, has a barrier of 77.4 meV per formula unit. So this route's other values aren't for the lowest way to that state.", "polarisation_uC_per_cm2": {"r²SCAN+rVV10": 53.9, "r²SCAN": 51.7, "PBEsol": 54.1, "LDA": 56.8}, "steepest_slope_as_a_field_there_and_back_MV_per_cm": {"r²SCAN+rVV10": [14.5, 14.9], "r²SCAN": [20.2, 18.3], "PBEsol": [15.4, 14.5], "LDA": [18.7, 19.8]}, "reversed_state's_energy_meV_per_formula_unit": {"r²SCAN+rVV10": 1.3, "r²SCAN": 1.6, "PBEsol": 1.3, "LDA": 0.9}, "antipolar_shift_near_halfway_A": {"r²SCAN+rVV10": 0.4, "r²SCAN": 0.41, "PBEsol": 0.4, "LDA": 0.39}, "r²SCAN+rVV10": {"anions'_mean_travel_against_the_cations_A": 0.568, "effective_charge_of_an_anion_over_that_travel_e": -1.95, "images": {"charge_switched_uC_per_cm2": [0.0, 10.2, 21.2, 31.2, 39.2, 48.4, 53.9, 59.1, 69.0, 76.6, 86.6, 97.8, 107.8], "energy_meV_per_formula_unit": [0.0, 15.0, 45.3, 69.2, 77.2, 64.7, 53.8, 67.0, 81.5, 74.2, 49.2, 15.7, 1.3], "largest_force_left_eV_per_A": 0.07}}, "top": {"r²SCAN+rVV10": {"a_b_c_A": [5.496, 4.987, 5.11], "volume_per_cation_site_A3": 35.02, "by_element": {"Sc": {"coordination": 5.9, "bond_A": 2.112, "bader_charge_e": 2.14}, "Hf": {"coordination": 5.8, "bond_A": 2.084, "bader_charge_e": 2.73}, "W": {"coordination": 5.5, "bond_A": 1.908, "bader_charge_e": 3.17}, "O": {"coordination": 2.9, "bond_A": 2.075, "bader_charge_e": -1.36}}, "mean_anion_shifts_from_fluorite_A": {"tetragonal_along_a": 0.479, "polar_along_c": -0.092, "antipolar_along_c": 0.31}}, "gap_eV": {"r²SCAN+rVV10": 3.32, "HSE06": 4.39}}}, "across the cation planes": {"motion": "The threefold oxygens go on through a plane of cations, by the Pbcm structure. That moves charge the opposite way to the other two routes.", "barrier_meV_per_formula_unit": {"r²SCAN+rVV10": 164.5, "r²SCAN": 177.8, "PBEsol": 165.9, "LDA": 161.8, "HSE06": 195.0}, "polarisation_uC_per_cm2": {"r²SCAN+rVV10": 68.5, "r²SCAN": 70.0, "PBEsol": 68.4, "LDA": 67.8}, "steepest_slope_as_a_field_there_and_back_MV_per_cm": {"r²SCAN+rVV10": [17.7, 17.7], "r²SCAN": [18.7, 18.5], "PBEsol": [18.4, 18.2], "LDA": [19.0, 18.7]}, "reversed_state's_energy_meV_per_formula_unit": {"r²SCAN+rVV10": 1.4, "r²SCAN": 1.7, "PBEsol": 1.4, "LDA": 1.1}, "r²SCAN+rVV10": {"anions'_mean_travel_against_the_cations_A": 0.692, "effective_charge_of_an_anion_over_that_travel_e": -2.04, "images": {"charge_switched_uC_per_cm2": [0.0, 8.6, 19.9, 34.1, 50.4, 68.2, 86.4, 103.0, 117.3, 128.6, 137.0], "energy_meV_per_formula_unit": [0.0, 11.4, 46.4, 97.8, 145.3, 164.4, 145.4, 99.0, 47.6, 12.4, 1.4], "largest_force_left_eV_per_A": 0.06}}, "top": {"r²SCAN+rVV10": {"a_b_c_A": [5.252, 4.963, 4.941], "volume_per_cation_site_A3": 32.2, "by_element": {"Sc": {"coordination": 5.8, "bond_A": 2.119, "bader_charge_e": 2.12}, "Hf": {"coordination": 6.2, "bond_A": 2.116, "bader_charge_e": 2.72}, "W": {"coordination": 5.7, "bond_A": 1.928, "bader_charge_e": 3.12}, "O": {"coordination": 3.0, "bond_A": 2.094, "bader_charge_e": -1.35}}, "mean_anion_shifts_from_fluorite_A": {"tetragonal_along_a": 0.367, "polar_along_c": 0.614, "antipolar_along_c": 0.615}}, "gap_eV": {"r²SCAN+rVV10": 2.89, "HSE06": 3.86}}}}, "easiest_uniform_route": {"r²SCAN+rVV10": "by the tetragonal structure", "r²SCAN": "with the layers changing roles", "LDA": "by the tetragonal structure", "HSE06": "with the layers changing roles", "note": "r²SCAN+rVV10 counts the second band with the layers changing roles. The other methods have only the first bands."}, "lowest_free_path_found": {"search": "PET-MAD relaxed 14 paths, towards 3 reversed states. The one that was kept, by its r²SCAN+rVV10 top, began as the route across the cation planes, taken by single rows of oxygen. It has 5 high summits in PET-MAD, of which r²SCAN+rVV10 refined 1. No path began from the second, lower band with the layers changing roles, which might have led to a lower one.", "barrier_meV_per_formula_unit": {"r²SCAN+rVV10": 58.3, "PBEsol": 57.1, "LDA": 56.7}, "PET-MAD": {"deepest_well_on_the_way_under_both_polar_states_meV_per_formula_unit": 12}, "r²SCAN+rVV10": {"barrier_eV_per_cell": 1.87, "barrier_over_the_lowest_uniform_one": 0.78, "rows_of_oxygen_at_the_top": {"under a fifth of the way": 0, "on their way": 2, "over four fifths of the way": 6}}, "top": {"r²SCAN+rVV10": {"a_b_c_A": [5.217, 4.983, 5.038], "volume_per_cation_site_A3": 32.74, "by_element": {"Sc": {"coordination": 6.5, "bond_A": 2.151, "bader_charge_e": 2.13}, "Hf": {"coordination": 6.7, "bond_A": 2.127, "bader_charge_e": 2.73}, "W": {"coordination": 6.4, "bond_A": 1.975, "bader_charge_e": 3.13}, "O": {"coordination": 3.3, "bond_A": 2.117, "bader_charge_e": -1.35}}, "mean_anion_shifts_from_fluorite_A": {"tetragonal_along_a": 0.317, "polar_along_c": 0.822, "antipolar_along_c": 0.822}}, "gap_eV": {"r²SCAN+rVV10": 3.08, "HSE06": 4.11}}}, "changes": {"from": "HfO2, stress-free", "the barrier to uniform reversal by the tetragonal structure, in meV per formula unit": {"r²SCAN+rVV10": -10.4, "r²SCAN": -7.9, "PBEsol": -9.2, "LDA": -9.1, "HSE06": -13.6, "methods_agree_on_the_sign": "yes"}, "the barrier to uniform reversal with the layers changing roles, in meV per formula unit": {"r²SCAN+rVV10": -11.4, "r²SCAN": -10.8, "PBEsol": -11.0, "LDA": -11.5, "HSE06": -10.7, "methods_agree_on_the_sign": "yes"}, "the barrier to uniform reversal across the cation planes, in meV per formula unit": {"r²SCAN+rVV10": -3.2, "r²SCAN": -4.2, "PBEsol": -4.6, "LDA": -4.4, "HSE06": -5.1, "methods_agree_on_the_sign": "yes"}, "the barrier on the lowest free path found, in meV per formula unit": {"r²SCAN+rVV10": -2.6, "PBEsol": -2.9, "LDA": -3.0, "methods_agree_on_the_sign": "yes"}, "the polarisation that reverses by the tetragonal structure, in μC/cm²": {"r²SCAN+rVV10": 0.0, "r²SCAN": -0.5, "PBEsol": -0.3, "LDA": -0.1, "methods_agree_on_the_sign": "too close to tell"}, "the polarisation that reverses across the cation planes, in μC/cm²": {"r²SCAN+rVV10": 0.3, "r²SCAN": 0.7, "PBEsol": 0.7, "LDA": 0.4, "methods_agree_on_the_sign": "too close to tell"}}, "r²SCAN+rVV10_structure_at_the_top_by_the_tetragonal_structure": {"cell_A": [[10.409, 0.0, 0.0], [0.0, 10.097, 0.0], [0.0, 0.0, 10.099]], "fractional_positions": {"Sc": "0.0095 0.0026 0.0112; 0.5128 0.4897 0.5160", "Hf": "0.0063 0.0017 0.5156; 0.9881 0.2450 0.2577; 0.0029 0.2498 0.7639; 0.9987 0.5051 0.0096; 0.9926 0.5044 0.5223; 0.9927 0.7532 0.2659; 0.9976 0.7540 0.7732; 0.2363 0.0061 0.2600; 0.2478 0.9973 0.7634; 0.2542 0.2463 0.0048; 0.2585 0.2427 0.5136; 0.2489 0.4998 0.7579; 0.2634 0.7557 0.0127; 0.2496 0.7440 0.5144; 0.5011 0.0068 0.0161; 0.5034 0.9924 0.5098; 0.5044 0.2476 0.2741; 0.4951 0.2458 0.7607; 0.5077 0.5086 0.0125; 0.5076 0.7492 0.2631; 0.4905 0.7402 0.7537; 0.7462 0.0034 0.2604; 0.7472 0.0031 0.7661; 0.7566 0.2438 0.0083; 0.7610 0.2472 0.5177; 0.7428 0.5014 0.2668; 0.7451 0.5037 0.7668; 0.7527 0.7568 0.0123; 0.7516 0.7510 0.5201", "W": "0.2313 0.5013 0.2634", "O": "0.1456 0.1409 0.1436; 0.1015 0.1358 0.3933; 0.1519 0.1218 0.6408; 0.1103 0.1363 0.8920; 0.0837 0.3922 0.1525; 0.1639 0.3849 0.3841; 0.1008 0.3717 0.6314; 0.1534 0.3856 0.8925; 0.1591 0.6291 0.1526; 0.0945 0.6268 0.3941; 0.1431 0.6246 0.6447; 0.1033 0.6381 0.9035; 0.0975 0.8794 0.1520; 0.1571 0.8845 0.4024; 0.0962 0.8765 0.6493; 0.1561 0.8835 0.8988; 0.3975 0.1484 0.1326; 0.3535 0.1043 0.3894; 0.4007 0.1158 0.6357; 0.3545 0.1167 0.8872; 0.3256 0.3984 0.1547; 0.4073 0.3504 0.4127; 0.3440 0.3563 0.6610; 0.4090 0.3630 0.9105; 0.4073 0.6452 0.1259; 0.3331 0.6034 0.3704; 0.3920 0.6150 0.6276; 0.3518 0.6191 0.8831; 0.3491 0.8916 0.1452; 0.4079 0.8431 0.4107; 0.3424 0.8609 0.6527; 0.4085 0.8644 0.9009; 0.6468 0.1338 0.1406; 0.6040 0.1184 0.3889; 0.6502 0.1268 0.6391; 0.6037 0.1384 0.8924; 0.5773 0.3963 0.1641; 0.6585 0.3703 0.4002; 0.6016 0.3797 0.6610; 0.6613 0.3957 0.9160; 0.6550 0.6329 0.1398; 0.5958 0.6202 0.3864; 0.6457 0.6291 0.6431; 0.6024 0.6397 0.8900; 0.5965 0.8875 0.1502; 0.6551 0.8756 0.3963; 0.5950 0.8780 0.6500; 0.6560 0.8963 0.9073; 0.8937 0.1143 0.1361; 0.8528 0.1197 0.3875; 0.9040 0.1284 0.6349; 0.8565 0.1268 0.8798; 0.8340 0.3594 0.1554; 0.9113 0.3658 0.4025; 0.8501 0.3765 0.6493; 0.9067 0.3684 0.8996; 0.9048 0.6126 0.1513; 0.8440 0.6166 0.4017; 0.8958 0.6262 0.6503; 0.8519 0.6212 0.8981; 0.8421 0.8578 0.1613; 0.9067 0.8653 0.4074; 0.8463 0.8739 0.6519; 0.9020 0.8702 0.9037"}}, "run_times": ["tighter r²SCAN+rVV10 relaxations of the phases in our DFT code, 14 runs (96 atoms): 63 to 145 s each on 8 vCPUs (AMD EPYC 9755, Intel Xeon 6975P-C).", "one route's r²SCAN+rVV10 relaxations and elastic bands in our DFT code, with starts and steps from PET-MAD, 4 runs (96 atoms): 843 to 1,482 s each on 8 vCPUs (AMD EPYC 9755).", "a search for paths with PET-MAD, and its r²SCAN+rVV10 saddles in our DFT code, 2 runs (96 atoms): 1,227 to 2,074 s each on 16 vCPUs (AMD EPYC 9755).", "r²SCAN+rVV10 single points in our DFT code, with a search for lower electronic states and Bader charges (96 atoms): 2,922 s on 8 vCPUs (AMD EPYC 9755).", "the phases, bands and saddle relaxed again in r²SCAN, in our DFT code, with steps from PET-MAD (96 atoms): 2,610 s on 8 vCPUs (AMD EPYC 9755).", "tighter r²SCAN relaxations of the phases in our DFT code (96 atoms): 456 s on 8 vCPUs (AMD EPYC 9755).", "r²SCAN single points in our DFT code, with a search for lower electronic states (96 atoms): 1,344 s on 8 vCPUs (AMD EPYC 9755).", "the phases, bands and saddle relaxed again in PBEsol, in our DFT code, with steps from PET-MAD (96 atoms): 1,617 s on 8 vCPUs (AMD EPYC 9755).", "tighter PBEsol relaxations of the phases in our DFT code (96 atoms): 347 s on 8 vCPUs (AMD EPYC 9755).", "PBEsol single points in our DFT code, with a search for lower electronic states (96 atoms): 296 s on 8 vCPUs (AMD EPYC 9755).", "the phases, bands and saddle relaxed again in LDA, in our DFT code, with steps from PET-MAD (96 atoms): 2,436 s on 8 vCPUs (AMD EPYC 9755).", "tighter LDA relaxations of the phases in our DFT code (96 atoms): 231 s on 8 vCPUs (AMD EPYC 9755).", "LDA single points in our DFT code, with a search for lower electronic states (96 atoms): 280 s on 8 vCPUs (AMD EPYC 9755).", "HSE06 single points in our DFT code, with a search for lower electronic states, 2 runs (96 atoms): 79 to 88 s each on one H100.", "r²SCAN+rVV10 single points in our DFT code, with a search for lower electronic states and Berry phases (96 atoms): 2,790 s on 8 vCPUs (AMD EPYC 9755).", "r²SCAN single points in our DFT code, with a search for lower electronic states and Berry phases (96 atoms): 2,892 s on 8 vCPUs (AMD EPYC 9755).", "PBEsol single points in our DFT code, with a search for lower electronic states and Berry phases (96 atoms): 728 s on 8 vCPUs (AMD EPYC 9755).", "LDA single points in our DFT code, with a search for lower electronic states and Berry phases (96 atoms): 874 s on 8 vCPUs (AMD EPYC 9755).", "r²SCAN+rVV10 single points in our DFT code, with a search for lower electronic states, 3 runs (96 atoms): 269 to 346 s each on 8 vCPUs (AMD EPYC 9755)."]}